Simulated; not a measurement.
{"formula": "Ba2Zn2Bi2O", "space_group": "P6_3/mmc", "property": "Bader charges", "method": {"name": "r²SCAN+rVV10, with Bader's analysis of the density", "program": "our DFT code", "known_error": "In our tests on over 100 crystals, our DFT code's and VASP's mean charges of an element differed by 0.01 e in the median, and by about 0.3 e at most, in perchlorates, where our DFT code's match a calculation with all the electrons."}, "notes": ["Sites are numbered by element in the order of the structure's list, and are given only where an element's atoms differ by 0.05 e or more.", "A Bader charge is not an oxidation state: in a salt it's usually smaller, and in an alloy it also counts how the atoms share the space.", "Our own script averages the atoms' charges, and gives any maximum of the density on a bond between two like atoms of a non-metal or metalloid to those atoms.", "The values leave out spin–orbit coupling.", "The remaining notes are on the crystal's structure and ground state.", "Without spin–orbit coupling, the gap in r²SCAN+rVV10 of a compound of Pb, Bi or Po can be far wider than the real one, as it is in PbTe and Bi₂Te₃."], "values": {"mean_charges_e": {"Ba": 1.36, "Zn": 0.42, "Bi": -1.09, "O": -1.36}, "charges_of_unlike_sites_e": {"Ba1": 1.3, "Ba2": 1.42}, "mean_basin_volumes_Å3": {"Ba": 27.7, "Zn": 17.4, "Bi": 43.3, "O": 14.6}}, "structure": {"cell": {"a": 4.666, "c": 20.284}, "sites": [["Ba", "2a", 0, 0, 0], ["Ba", "2b", 0, 0, 0.25], ["Zn", "4f", "1/3", "2/3", 0.1515], ["Bi", "4f", "1/3", "2/3", 0.6126], ["O", "2c", "1/3", "2/3", 0.25]], "relaxed_in": "r²SCAN+rVV10", "starting_structure": "a guess, made by putting other elements into another crystal's structure, and relaxing or resizing it with learned potentials"}, "ground_state": {"method": "r²SCAN+rVV10", "program": "our DFT code", "energy_above_hull_meV_per_atom": 0, "magnetic_order": "none"}, "run_times": {"this_property": ["Our DFT code, r²SCAN+rVV10 single point with Bader charges (14 atoms, 363 k-points): 14 s on 16 vCPUs (AMD EPYC)."]}}